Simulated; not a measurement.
{"formula": "Ta4AlC3", "space_group": "P6_3/mmc", "property": "the elastic constants, and the bulk, shear and Young's moduli, in a hybrid", "method": {"name": "small strains in a hybrid, starting from the crystal as relaxed in PBE0", "program": "dft", "run_in": "PBE0", "as_run": ["The DFT code strained the relaxed crystal in PBE0. Its stresses are corrected for a coarse k-mesh by runs of r²SCAN. r²SCAN has next to no gap there, so that correction is rough. With unscreened exchange a metal's shear constants may be further off."], "in_general": "The crystal is strained slightly along each independent direction, in the hybrid that relaxed it and its own magnetic order. Each cell's atoms are relaxed on a coarse k-mesh, and r²SCAN's change of stress on a fine one corrects for that, except in a magnetic or correlated insulator, or where a strain nearly closes r²SCAN's gap. The moduli are Hill's means at 0 K. The DFT code relaxes the crystal and each strained cell's atoms, and gives the stresses. Our own scripts combine them and fit the constants.", "caveats": ["Two forms have this group. This is β, with some Ta in trigonal prisms of C, and α is calculated apart."]}, "caution": "Some of these results are doubtful; see the notes after them.", "structure": {"cell": {"a": 3.081, "c": 24.552}, "sites": [["Ta", "4f", "1/3", "2/3", 0.0546], ["Ta", "4f", "1/3", "2/3", 0.6594], ["Al", "2c", "1/3", "2/3", 0.25], ["C", "2a", 0, 0, 0], ["C", "4e", 0, 0, 0.1101]], "relaxed_in": "PBE0", "starting_structure": "a calculated one from the Materials Project"}, "values": {"bulk_modulus_in_GPa": 260, "shear_modulus_in_GPa": 165, "Young's_modulus_in_GPa": 408}, "notes_on_the_results": {"notes": ["The DFT code strained the relaxed crystal in PBE0. Its stresses are corrected for a coarse k-mesh by runs of r²SCAN. r²SCAN has next to no gap there, so that correction is rough. With unscreened exchange a metal's shear constants may be further off.", "Elastic constants in GPa (atoms relaxed under strains of about 2%, x along a and y in the plane of a and b): C₁₁ = 508, C₁₂ = 153, C₁₃ = 136, C₃₃ = 476, C₄₄ = 147.", "A polycrystal, by Hill's mean: bulk modulus 260 GPa, shear modulus 165 GPa, Young's modulus 408 GPa, Poisson's ratio 0.24.", "With 162 k-points on the coarse mesh in place of 64, the bulk and shear moduli are 260 and 161 GPa, and single strains' stiffnesses move by up to 5%.", "Held at the hybrid's lattice and not its own, and with its atoms relaxed, r²SCAN gives a bulk modulus of 261 GPa and a shear modulus of 161 GPa."], "on_the_method": {"caveats": ["With 162 k-points on the coarse mesh in place of 64, the bulk and shear moduli are 260 and 161 GPa, and single strains' stiffnesses move by up to 5%."]}}, "run_times": {"this_calculation": ["r²SCAN relaxation in a fixed cell for the elastic constants, 5 runs (16 atoms, 1,083 k-points): from 31 s to 2.6 min (both of those: 6 steps) on 16 vCPUs, summing to 5.7 min.", "PBE0 relaxation in a fixed cell for the elastic constants, 4 runs (16 atoms, 64 k-points): from 2.0 min (3 steps) to 8.7 min (6 steps) on 16 vCPUs, summing to 19 min.", "r²SCAN single point for the elastic constants, 8 runs (16 atoms): from 9 s (64 k-points) to 24 s (162 k-points) on 4 vCPUs (Intel Xeon), summing to 2.0 min.", "r²SCAN single point for the elastic constants, 4 runs (16 atoms, 1,083 k-points): 5 to 16 s each on 16 vCPUs (AMD EPYC), summing to 42 s.", "PBE0 single point for the elastic constants, 4 runs (16 atoms, 162 k-points): 47 s to 4.1 min each on 16 vCPUs, summing to 9.1 min.", "Together these used 9.3 vCPU-hours."]}}